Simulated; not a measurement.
{"formula": "Ir0.492Au0.508", "space_group": "Fm-3m", "property": "random alloy", "of": {"alloy": "Ir1-xAux", "x": 0.508}, "method": {"name": "r²SCAN on a special quasirandom cell of 63 atoms, at 0 K and without the entropy of mixing", "program": "The DFT code, and icet 4.0 for the arrangement", "known_error": "In our tests on six alloys of two metals, the mixing energy missed the measured or fitted one by 17 meV per atom on average, and by 48 in Cu–Au."}, "notes": ["Neither end member was found to have moments, and the cell was calculated without spin.", "The distances are means over each shared site's 12 nearest atoms.", "The formation energy is relative to fcc Au and fcc Ir.", "Our list of phases has no other structure of this formula, so none was compared."], "values": {"mixing_energy_meV_per_atom": 355.0, "interaction_parameter_eV_per_shared_site": 1.42, "formation_energy_eV_per_atom": 0.355, "density_g_per_cm3": 20.41, "volume_Å3_per_atom": 15.83, "volume_above_vegards_law_percent": 0.0, "mean_nearest_neighbour_distances_Å": {"Ir–Ir": 2.74, "Ir–Au": 2.86, "Au–Au": 2.83}}, "structure": {"cell": {"a": 3.986}, "sites": [[{"Ir": 0.492, "Au": 0.508}, "4a", 0, 0, 0]], "relaxed_in": "r²SCAN", "starting_structure": "one between the relaxed Ir and Au, both begun in the structure of Ir, which is a measured one from the Crystallography Open Database"}, "ground_state": {"method": "r²SCAN", "program": "dft", "energy_above_hull_meV_per_atom": 355}, "notes_on_the_results": {"notes": ["The mixing energy takes the end members on their usual meshes, and would be 357.0 meV per atom with them on the cell's own k-points. In our tests on small cells of metals, the k-points left errors of up to 4 meV per atom in the mixing energy.", "The structure is the supercell's average, in Ir's symmetry, and the atoms lie up to 0.22 Å from its sites. A learned potential took the relaxation's first steps, and DFT finished it."]}, "run_times": {"this_property": ["r²SCAN single point, 11 runs: from 1 s (1 atom, 16×16×16 k-mesh, light settings) to 21 s (1 atom, 7,560 k-points) on 4 vCPUs (AMD EPYC), summing to 69 s.", "r²SCAN single point (63 atoms, 120 k-points): 63 min on 16 vCPUs (AMD EPYC).", "r²SCAN relaxation, 6 runs (1 atom): from 4 s (18×18×18 k-mesh, 5 steps) to 10 s (23×23×23 k-mesh, 4 steps) on 4 vCPUs (AMD EPYC), summing to 35 s.", "r²SCAN relaxation (63 atoms, 48 k-points, 7 steps): 83 min on 16 vCPUs (AMD EPYC).", "r²SCAN single point with band energies, 2 runs (1 atom, 14×14×14 k-mesh): 2 s (bands at 413 k-points) and 2 s (bands at 332 k-points) on 4 vCPUs.", "r²SCAN single point with density of states (1 atom, 21×21×21 k-mesh): 2 s on 4 vCPUs (AMD EPYC).", "r²SCAN+SOC single point with density of states (1 atom, 21×21×21 k-mesh): 8 s on 4 vCPUs (AMD EPYC).", "The learned potential PET-MAD, first guess at the structure, which DFT may not use (1 atom): 13 s on 4 vCPUs (AMD EPYC).", "The learned potential PET-MAD, relaxations of the shaken end members, with the choice of their supercell (63 atoms): 47 s on 4 vCPUs (AMD EPYC).", "icet and the learned potential PET-MAD, search for a special quasirandom structure, and its relaxation to start DFT from (63 atoms): 50 s on 4 vCPUs (AMD EPYC).", "Together these used 39 vCPU-hours.", "Of these, the runs added for a random alloy's supercell used 39 vCPU-hours.", "Its runs, timed or not, include those on its pure end members."]}}